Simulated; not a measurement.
{"formula": "ScMgAu2Al2", "space_group": "P-3m1", "property": "electric field gradients and quadrupole couplings", "method": {"name": "r²SCAN", "program": "dft", "known_error": "These runs use's own PAW data, which differ from the ground state's."}, "notes": ["The gradients are for atoms at rest. Vzz is the tensor's principal value of largest size. A coupling is the size of eQVzz/h, for the isotope's tabulated quadrupole moment Q (Stone, IAEA, INDC(NDS)-0833, 2021).", "Spin–orbit coupling is left out, which can move the gradients at and beside Au. In our tests it moved some heavy elements' by next to nothing, and Bi's in Bi₂Se₃ by over half."], "caution": "Some of these results are doubtful; see the notes after them.", "values": {"sites": {"Sc": {"Vzz_1e21_V_per_m2": -0.49, "asymmetry": 0.0, "isotope": "45Sc", "quadrupole_coupling_size_MHz": 2.6, "highest_NQR_line_MHz": 0.556}, "Mg": {"Vzz_1e21_V_per_m2": -0.92, "asymmetry": 0.0, "isotope": "25Mg", "quadrupole_coupling_size_MHz": 4.42, "highest_NQR_line_MHz": 1.33}, "Au": {"Vzz_1e21_V_per_m2": 30.3, "asymmetry": 0.0, "Vzz_axis": "along c", "isotope": "197Au", "quadrupole_coupling_size_MHz": 401, "highest_NQR_line_MHz": 201}, "Al": {"Vzz_1e21_V_per_m2": 4.76, "asymmetry": 0.0, "isotope": "27Al", "quadrupole_coupling_size_MHz": 16.9, "highest_NQR_line_MHz": 5.06}}}, "structure": {"cell": {"a": 4.454, "c": 6.207}, "sites": [["Sc", "1a", 0, 0, 0], ["Mg", "1b", 0, 0, 0.5], ["Au", "2d", "1/3", "2/3", 0.2454], ["Al", "2d", "1/3", "2/3", 0.7467]], "relaxed_in": "r²SCAN", "starting_structure": "a calculated one from the Alexandria database"}, "ground_state": {"method": "r²SCAN", "program": "dft", "energy_above_hull_meV_per_atom": 26, "magnetic_order": "none"}, "notes_on_the_results": {"notes": ["By Löwdin's projections in the DFT code, Au's d orbitals hold 9.59 electrons, and dxy + dx²−y² − (dxz + dyz)/2 − dz² is −0.05, with z along the axis of Vzz. These counts move charge from anions to cations, so they compare only between sites with like neighbours, and to about 0.03 electron. A positive imbalance makes Vzz more positive, but uneven p orbitals, which aren't counted, often outweigh it.", "The gradient at Au is less sure than the known error says. Those of linear gold(I) were 11 to 38% too small, and those of square-planar gold(III) up to 1.9 mm/s off, most of all where the measured one is near zero.", "At Sc, Mg and Al, a coarser mesh of k-points may change the gradient by up to a quarter, or by 0.04 × 10²¹ V/m² where it is small."]}, "run_times": {"this_property": ["r²SCAN single point with electric field gradients (6 atoms, 3,888 k-points): 1.8 min on 4 vCPUs (Intel Xeon).", "r²SCAN single point with electric field gradients on a coarser k-mesh as a check (6 atoms, 1,960 k-points): 14 s on 4 vCPUs (Intel Xeon).", "r²SCAN single point (6 atoms, 972 k-points): 14 s on 4 vCPUs (AMD EPYC).", "Together these used 9.1 vCPU-minutes."]}}